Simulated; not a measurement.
{"formula": "IrPdPt", "space_group": "P3m1", "property": "relaxed structure and formation energy", "method": {"name": "r²SCAN", "program": "our DFT code", "known_error": "On alloys and other crystals with few anions or none in our tests, it missed measured formation enthalpies by 0.05 eV per atom and volumes by 1.5% on average. Its competing phases and elements may have used any of our builds. Put on one zero, their energies agreed within 0.13 meV per atom in nine of ten, but about one magnetic run in fifty ended in another state."}, "notes": ["A learned potential took the relaxation's first steps, and DFT finished it. No distortion of lower symmetry was looked for, except any that an order of spins or orbitals brings, so the crystal may be unstable against one.", "The values with spin–orbit coupling rest on a further run, with no atom moved. All the others leave it out. In our tests on six compounds, our DFT code and VASP differed by 0.01 eV per atom on average in the coupling's effect on the formation energy.", "The hull is built from a list of measured and predicted phases of these elements, in the same method. Most of those were relaxed by a learned potential and then loosely by DFT, which in a few left the potential's cell as it was.", "In our tests the cohesive energies of 22 transition metals missed by 0.4 eV per atom on average, and a compound carries its elements' errors in proportion.", "The states at the Fermi level are averaged over about 0.1 eV.", "The formation energy is relative to fcc Ir, fcc Pd (ferromagnetic in r²SCAN, unlike the real metal; the moments lower that metal by about 10 meV per Pd atom) and fcc Pt.", "Our list of phases has no other structure of this formula, so none was compared."], "caution": "Some of these results are doubtful; see the notes after them.", "structure": {"cell": {"a": 2.755, "c": 6.727}, "sites": [["Ir", "1a", 0, 0, 0], ["Pd", "1b", "1/3", "2/3", 0.3271], ["Pt", "1c", "2/3", "1/3", 0.6683]], "relaxed_in": "r²SCAN", "before_relaxation": {"source": "a calculated one from the Alexandria database", "space_group": "P3m1", "cell": {"a": 2.78, "c": 6.773}, "sites": [["Ir", "1a", 0, 0, 0], ["Pd", "1b", "1/3", "2/3", 0.3275], ["Pt", "1c", "2/3", "1/3", 0.6695]]}}, "values": {"formation_energy_eV_per_atom": 0.068, "energy_above_hull_meV_per_atom": 94, "cohesive_energy_eV_per_atom": 5.57, "band_gap_eV": 0.0, "states_at_fermi_level_per_eV_per_atom": 1.52, "unenhanced_sommerfeld_coefficient_mJ_per_K2_per_mol_of_atoms": 3.59, "density_g_per_cm3": 18.54, "volume_Å3_per_atom": 14.74, "magnetic_order": "none", "formation_energy_with_spin_orbit_eV_per_atom": 0.055, "band_gap_with_spin_orbit_eV": 0.0, "states_at_fermi_level_with_spin_orbit_per_eV_per_atom": 1.37, "dimensions_of_bonding": 3, "is_polar": true, "nearest_neighbours_Å": {"Ir–Pd": 2.72, "Ir–Pt": 2.74}, "neighbours": {"Ir": "3 Pd at 2.72 Å, 3 Pt at 2.74 Å and 6 Ir at 2.75 Å [cuboctahedron]", "Pd": "3 Ir at 2.72 Å, 6 Pd at 2.75 Å and 3 Pt at 2.79 Å [cuboctahedron]", "Pt": "3 Ir at 2.74 Å, 6 Pt at 2.75 Å and 3 Pd at 2.79 Å [cuboctahedron]"}, "lowest_mixture_of_other_formulas": [{"formula": "PdPt", "space_group": "R-3m", "share_of_atoms": 0.667, "formation_energy_eV_per_atom": -0.04, "structure_is_from": "the Materials Project"}, {"formula": "Ir", "share_of_atoms": 0.333}], "energy_above_that_mixture_meV_per_atom": 94}, "notes_on_the_results": {"notes": ["No lower state came from starting with parallel or opposed spins. The first, coarse run had moments, which died in the relaxation.", "Spin–orbit coupling's change in the states at the Fermi level is so large that it may come from a sharp peak in the density of states, and is then unreliable."]}, "run_times": {"relaxation_and_ground_state": ["The learned potential PET-MAD, first guess at the structure, which DFT may not use (3 atoms): 13 s on 4 vCPUs (AMD EPYC).", "Our DFT code, r²SCAN single point, 15 runs: from 6 s (3 atoms, 882 k-points, light settings) to 65 s (6 atoms, 576 k-points, spin-polarised, light settings) on 4 vCPUs, summing to 5.0 min.", "Our DFT code, r²SCAN relaxation, 2 runs (3 atoms, 882 k-points, spin-polarised, 5 steps): 27 to 40 s each on 4 vCPUs (Intel Xeon).", "Our DFT code, r²SCAN relaxation (3 atoms, 4,608 k-points, 4 steps): 20 s on 16 vCPUs (Intel Xeon).", "Our DFT code, r²SCAN single point with band energies (3 atoms, 1,125 k-points, bands at 449 k-points): 17 s on 4 vCPUs (Intel Xeon).", "Our DFT code, r²SCAN single point with density of states (3 atoms, 3,087 k-points): 30 s on 4 vCPUs (Intel Xeon).", "Our DFT code, r²SCAN+SOC single point with density of states (3 atoms, 3,087 k-points): 21 s on 16 vCPUs (Intel Xeon).", "Together these used 39 vCPU-minutes."]}}